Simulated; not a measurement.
{"formula": "Cs2LaPu3O12", "space_group": "C2/m", "property": "magnetic ground state among collinear orders", "method": {"name": "r²SCAN", "program": "dft", "known_error": "On compounds of Ce, Yb and the actinides in our tests, it told rightly whether a magnet has a net moment or is an antiferromagnet in 29 of 41, and gave moments to 30 of 43 that have no magnetic order."}, "notes": ["The moments are spins alone, and a site's is that within a sphere whose radius is about 0.4 of its atom's shortest bond.", "A label such as Pu1 counts that element's sites, in the structure's order.", "The values with spin–orbit coupling rest on a further run, with no atom moved and the spins started along c. All the others leave it out. A small change in an actinide's spin doesn't show that the coupling matters little.", "A partly filled 5f shell has several states in r²SCAN, and a calculation can end in one that is up to 0.1 eV per atom above the lowest, with another gap and another ranking of the magnetic orders. An order of the 5f electrons can distort a crystal far more here than it really does: in our tests it strained a cubic one by 3.5%.", "The moments on plutonium are the spins alone, without the orbital moment, which opposes the spin and is usually as large or larger. The real moments on plutonium, and their order, may be quite different, or they may vanish.", "r²SCAN puts the filled 5f levels of plutonium too high and the empty ones too low, so the real gap may be much wider than r²SCAN's, as it was by 1.5 to 2 eV in our tests of three dioxides.", "With spin–orbit coupling a gap in r²SCAN is usually too narrow, so it needn't be nearer the real one than the gap without."], "caution": "Some of these results are doubtful; see the notes after them.", "values": {"magnetic_order": "antiferromagnetic", "kind_of_order_is_decided_in_this_method": false, "net_moment_μB_per_formula_unit": 0.0, "site_moments_μB": {"Pu1": [1.11, -1.11], "Pu2": [1.75, -1.75], "O4": [0.04, -0.04], "O2": [0.05, -0.05], "O3": [0.09, -0.09], "O1": [0.05, -0.05]}, "with_spin_orbit": {"sizes_of_spin_moments_μB": {"Pu": {"from": 1.01, "to": 1.59}}}, "without_it_on_the_same_k_points": {"sizes_of_spin_moments_μB": {"Pu": {"from": 1.11, "to": 1.75}}}, "list_of_orders": [{"order": "the ground state's order (spins opposed in none of the Pu2–Pu2 pairs at 3.93 Å, all of the Pu1–Pu2 pairs at 3.98 Å and all of the Pu2–Pu2 pairs at 6.25 Å)", "energy_meV_per_magnetic_atom": -2.0}, {"order": "spins opposed in none of the Pu2–Pu2 pairs at 3.93 Å, all of the Pu1–Pu2 pairs at 3.98 Å and none of the Pu2–Pu2 pairs at 6.25 Å", "energy_meV_per_magnetic_atom": -1.2}, {"order": "spins opposed in none of the Pu2–Pu2 pairs at 3.93 Å, none of the Pu1–Pu2 pairs at 3.98 Å and all of the Pu2–Pu2 pairs at 6.25 Å", "energy_meV_per_magnetic_atom": -0.7}, {"order": "parallel spins", "energy_meV_per_magnetic_atom": 0}, {"order": "spins opposed in all of the Pu2–Pu2 pairs at 3.93 Å, half of the Pu1–Pu2 pairs at 3.98 Å and all of the Pu2–Pu2 pairs at 6.25 Å", "energy_meV_per_magnetic_atom": 2.8}]}, "structure": {"cell": {"a": 12.5, "b": 7.857, "c": 8.006, "beta": 123.5}, "sites": [["Cs", "4i", 0.3751, 0, 0.6169], ["La", "2a", 0, 0, 0], ["Pu", "2c", 0, 0, 0.5], ["Pu", "4e", 0.25, 0.25, 0], ["O", "4i", 0.0759, 0, 0.3419], ["O", "4i", 0.2225, 0, 0.0864], ["O", "8j", 0.1033, 0.2951, 0.9899], ["O", "8j", 0.1266, 0.1818, 0.6774]], "relaxed_in": "r²SCAN", "starting_structure": "a calculated one from the Alexandria database"}, "ground_state": {"method": "r²SCAN", "program": "dft", "energy_above_hull_meV_per_atom": 24}, "notes_on_the_results": {"notes": ["By their coarse meshes of k-points, the list's energies can be several meV off.", "The crystal's relaxation began in space group R-3m with 18 atoms in the primitive cell, and didn't keep that symmetry.", "The magnetic order is undecided, since the lowest states are too close to rank with confidence. One of them has a net moment of 3.0 μB per formula unit, and the values are for another. Spins are parallel out to 3.93 Å, and opposed in all of the Pu1–Pu2 pairs at 3.98 Å.", "This is the lowest state found from 21 collinear starts. The list's distances and energies, per Pu, are from rougher runs with fewer k-points, on one structure close to the final one. With the two compared states relaxed and with the full k-points, this state lies 1.8 meV per Pu below parallel spins. In the rougher runs, an opposed order at −2.0 meV per Pu has a gap in r²SCAN that is 0.09 eV wider than parallel spins'. The list leaves out further states.", "Parallel spins end 418 meV per Pu lower from a later start than from their first one, which may come from another structure, other moments or another filling of the orbitals. Much of that gain may come from another filling of the f orbitals, and not from the atoms' moves.", "The ground state's band edges weren't searched for again with spin–orbit coupling, so its gap with that may be too wide."]}}